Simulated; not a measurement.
{"formula": "Ca3Al3NbSi2O14", "space_group": "P321", "property": "large polarons", "method": {"name": "r²SCAN, by Fröhlich's model and Feynman's solution of it, from the band masses, the Born charges and the vibrations at Γ", "program": "dft", "known_error": "In our tests on six simple semiconductors and halides, the electrons' coupling lay within 20% of the value that follows from measurements in five (listed by Devreese, arXiv:cond-mat/0004497) and was half of it in CuCl (whose measured phonon we took from memory), and holes, edges of d or f bands and compounds of Pb, Bi or Po weren't tested."}, "notes": ["Masses are in electron masses, at the polar phonons' energy from each band edge, and α is the Fröhlich coupling. The model leaves out short-range forces, which can trap a carrier whatever its α.", "Here k is in the reciprocal vectors of the cell that is given.", "The remaining notes are on the crystal's structure and ground state.", "In a wide-gap oxide of Ti, V, Nb, Ta, Mo or W, the gap in r²SCAN is typically 0 to 15% below the measured edge of absorption, by our tests."], "values": {"electron_frohlich_coupling": 9.2, "electron_polaron_binding_meV": null, "electron_polaron_mass_m_e": null, "hole_frohlich_coupling": null, "hole_polaron_binding_meV": null, "hole_polaron_mass_m_e": null, "mean_longitudinal_polar_phonon_meV": 60}, "structure": {"cell": {"a": 8.011, "c": 4.911}, "sites": [["Ca", "3e", 0.4232, 0, 0], ["Al", "3f", 0.7435, 0, 0.5], ["Nb", "1a", 0, 0, 0], ["Si", "2d", "1/3", "2/3", 0.4558], ["O", "2d", "1/3", "2/3", 0.7812], ["O", "6g", 0.0905, 0.2269, 0.7579], ["O", "6g", 0.155, 0.6835, 0.3197]], "relaxed_in": "r²SCAN", "starting_structure": "a calculated one from the Materials Cloud three-dimensional crystals database, as copied in the data set Massive Atomic Diversity"}, "ground_state": {"method": "r²SCAN", "program": "dft", "energy_above_hull_meV_per_atom": 17, "magnetic_order": "none"}, "notes_on_the_results": {"notes": ["ε∞ is 3.16 and ε₀ is 15.0, and 1/ε∞ − 1/ε₀, as a mean over directions, is 0.250. The longitudinal polar modes that screen most lie between 21 and 127 meV. One mean stands for them only roughly.", "Electrons, at Γ: the conductivity mass is 2.9, and α uses ⟨√m⟩² = 5.3. Summed over the polar modes, α is 9.20, and with a mean phonon of 60 meV the length √(ħ/2mω) is 3.5 Å. The polaron is bound by 712 meV, and its mass is 1500. With the band's anisotropy, the coupling is taken to add to the polaron's mass as α = 13.71 would in a round band. By direction and band, the masses run from about 1.2 to 23 or more, so one mass stands for them only roughly. The polaron's binding and mass count as no value, since so strongly coupled a carrier may well trap itself and hop, which a large polaron's model doesn't describe. Another valley at L, 0.09 eV further from the gap, is left out.", "Holes, at a point near k = (0, 0, 0.33): the conductivity mass is 3.4, and α uses ⟨√m⟩² = 3.6. Summed over the polar modes, α is 7.64, and with a mean phonon of 60 meV the length √(ħ/2mω) is 4.2 Å. The polaron is bound by 543 meV, and its mass is 120. The polaron's binding and mass are unsure, since so strongly coupled a carrier may well trap itself and hop, which a large polaron's model doesn't describe. None of these numbers for the holes counts as a value, since in r²SCAN another valley at L, or a flat stretch of the band, lies within 0.05 eV of their edge, and the model leaves that out."]}, "run_times": {"this_property": ["r²SCAN DFPT Γ-point phonons, permittivity and Born charges with their ground state (23 atoms, 36 k-points, 36-point k-mesh for the density and further k-points of its own for the field's response): 42 s on 16 vCPUs (AMD EPYC).", "r²SCAN single point with band energies, 4 runs (23 atoms, 36 k-points): from 9 s (bands at 37 k-points) to 12 s (bands at 71 k-points) on 16 vCPUs (AMD EPYC), summing to 42 s.", "r²SCAN single point with band energies, 5 runs (23 atoms, 36 k-points): from 10 s (bands at 1 k-point) to 15 s (bands at 18 k-points) on 4 vCPUs (AMD EPYC), summing to 64 s.", "Together these used 27 vCPU-minutes."]}}